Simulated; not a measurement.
{"formula": "MgTi11O20", "space_group": "Pm", "property": "band gap and magnetic moments under pressure", "method": {"name": "r²SCAN+U (U = 1.4 eV on Ti), from cells of slightly less and more volume with the shape and atoms relaxed, at 0 K", "program": "dft", "known_error": "In our tests of r²SCAN on nine mostly stiff crystals without moments, the gap's dE/d ln V was on average 1.0 eV from the measured one and its dE/dP 7 meV per GPa, though a soft crystal's error per GPa can be many times that, and those tests say nothing of a magnet's slopes."}, "notes": ["The remaining notes are on the crystal's structure and ground state.", "r²SCAN+U can choose the wrong magnetic order, or give one to a crystal that really has none.", "A U can give moments to a compound with one d electron that really has none, as it does the metal SrVO₃, and VO₂, whose ions really pair.", "With a U, an order of the d orbitals can distort a crystal far more than it really does."], "caution": "Some of these results are doubtful; see the notes after them.", "structure": {"cell": {"a": 7.536, "b": 10.024, "c": 10.569, "beta": 109.93}, "sites": [["Mg", "1a", 0, 0, 0], ["Mg", "1b", 0.3117, 0.5, 0.541], ["Ti", "1a", 0.0039, 0, 0.5018], ["Ti", "1a", 0.4892, 0, 0.2444], ["Ti", "1a", 0.5077, 0, 0.7462], ["Ti", "1b", 0.3003, 0.5, 0.0379], ["Ti", "1b", 0.8022, 0.5, 0.7887], ["Ti", "1b", 0.8043, 0.5, 0.2861], ["Ti", "2c", 0.3314, 0.1858, 0.9943], ["Ti", "2c", 0.336, 0.191, 0.498], ["Ti", "2c", 0.4678, 0.3127, 0.7947], ["Ti", "2c", 0.4693, 0.3122, 0.292], ["Ti", "2c", 0.8328, 0.1843, 0.2458], ["Ti", "2c", 0.8401, 0.1864, 0.7453], ["Ti", "2c", 0.9672, 0.3098, 0.0436], ["Ti", "2c", 0.974, 0.3182, 0.5406], ["O", "1a", 0.284, 0, 0.0653], ["O", "1a", 0.2971, 0, 0.5592], ["O", "1a", 0.7865, 0, 0.3205], ["O", "1a", 0.7949, 0, 0.8088], ["O", "1b", 0.0107, 0.5, 0.9739], ["O", "1b", 0.0187, 0.5, 0.4655], ["O", "1b", 0.5101, 0.5, 0.2254], ["O", "1b", 0.5195, 0.5, 0.7303], ["O", "2c", 0.0543, 0.1908, 0.9077], ["O", "2c", 0.0652, 0.1822, 0.4177], ["O", "2c", 0.2411, 0.3239, 0.1325], ["O", "2c", 0.2604, 0.315, 0.6295], ["O", "2c", 0.3794, 0.3707, 0.926], ["O", "2c", 0.3852, 0.3615, 0.4294], ["O", "2c", 0.421, 0.1347, 0.3588], ["O", "2c", 0.4326, 0.134, 0.8521], ["O", "2c", 0.5472, 0.1826, 0.1623], ["O", "2c", 0.5644, 0.1817, 0.6573], ["O", "2c", 0.7392, 0.3196, 0.3713], ["O", "2c", 0.7446, 0.3171, 0.8759], ["O", "2c", 0.8737, 0.3694, 0.1727], ["O", "2c", 0.8763, 0.3638, 0.6799], ["O", "2c", 0.926, 0.1405, 0.1065], ["O", "2c", 0.9311, 0.1316, 0.6148]], "relaxed_in": "r²SCAN+U (U = 1.4 eV on Ti)", "starting_structure": "a calculated one from the Materials Project"}, "values": {"gap_slope_with_pressure_meV_per_GPa": -5.7, "gap_slope_with_log_volume_eV": 1.0, "least_direct_gap_slope_with_log_volume_eV": null, "log_moment_slope_with_log_volume": 0.35, "hydrostatic_bulk_modulus_GPa": 177}, "ground_state": {"method": "r²SCAN+U", "program": "dft", "energy_above_hull_meV_per_atom": 1, "band_gap_eV": 0.57, "magnetic_order": "ferrimagnetic", "kind_of_order_is_decided_in_this_method": false}, "notes_on_the_results": {"notes": ["With 2% less and more volume (steps of 0.02 in ln V), and the shape and atoms relaxed, in the same magnetic order, the pressure changes by +3.67 and −3.40 GPa, which is a bulk modulus of 177 GPa. Each 1% of volume changes a by 0.30%, b by 0.39% and c by 0.34%, and the angles too.", "The r²SCAN+U gap changes by −17 meV when squeezed and by +23 meV when stretched, so dE/d ln V is 1.00 eV and dE/dP is −5.7 meV per GPa.", "The least direct gap is given no slope, since the cell folds the bands of a smaller one.", "The integral of the spin density's size, which is 0.20 μB per atom, changes by −0.72% when squeezed and by +0.69% when stretched, so d ln m/d ln V is 0.35. The net moment doesn't change.", "Its elastic constants didn't settle whether the structure is mechanically stable, and these results are for it with its symmetry kept.", "The remaining notes are on the crystal's structure and ground state.", "The crystal's relaxation began in space group P2_1/m with 64 atoms in the primitive cell, and didn't keep that symmetry.", "The magnetic order is undecided, since the runs disagree on how the lowest states rank.", "Against the structure on which the magnetic orders were first compared, the lowest one's relaxation shifts atoms by up to 0.15 Å."]}, "run_times": {"this_property": ["r²SCAN+U relaxation in a fixed cell, 7 runs (64 atoms, 48 k-points, spin-polarised): from 9.8 min (5 steps) to 32 min (6 steps) on 16 vCPUs (Intel Xeon), summing to 2.2 h.", "r²SCAN+U single point with band energies, 3 runs (64 atoms, 48 k-points, bands at 24 k-points, spin-polarised): 2.2 to 4.1 min each on 16 vCPUs, summing to 9.6 min.", "Together these used 37 vCPU-hours."]}}